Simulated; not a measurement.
{"formula": "Zr2VCo2", "space_group": "Immm", "property": "electric field gradients and quadrupole couplings", "method": {"name": "r²SCAN", "program": "dft", "known_error": "In our tests on 74 crystals, 83 quadrupole couplings of various elements lay typically 10% from the measured ones, and within 25% four times in five, though small ones can be far off."}, "notes": ["The gradients are for atoms at rest. Vzz is the tensor's principal value of largest size. A coupling is the size of eQVzz/h, for the isotope's tabulated quadrupole moment Q (Stone, IAEA, INDC(NDS)-0833, 2021).", "The remaining notes are on the crystal's structure and ground state.", "r²SCAN puts the magnetic metals Cr, Fe and Co too low in energy beside many of their compounds, so one that has been made can seem unstable, most of all where that element is among its competing phases."], "caution": "Some of these results are doubtful; see the notes after them.", "values": {"sites": {"Zr": {"Vzz_1e21_V_per_m2": -2.47, "asymmetry": 0.45, "isotope": "91Zr", "quadrupole_coupling_size_MHz": 10.5, "highest_NQR_line_MHz": 3.04}, "V": {"Vzz_1e21_V_per_m2": 4.07, "asymmetry": 0.4, "Vzz_axis": "along c", "isotope": "51V", "quadrupole_coupling_size_MHz": 5.12, "highest_NQR_line_MHz": 1.08}, "Co": {"Vzz_1e21_V_per_m2": 3.7, "asymmetry": 0.17, "isotope": "59Co", "quadrupole_coupling_size_MHz": 37.6, "highest_NQR_line_MHz": 8.04}}}, "structure": {"cell": {"a": 3.669, "b": 5.23, "c": 8.211}, "sites": [["Zr", "4i", 0, 0, 0.2992], ["V", "2b", 0, 0.5, 0.5], ["Co", "4g", 0, 0.2592, 0]], "relaxed_in": "r²SCAN", "starting_structure": "a calculated one from the Alexandria database"}, "ground_state": {"method": "r²SCAN", "program": "dft", "energy_above_hull_meV_per_atom": 68, "magnetic_order": "none"}, "notes_on_the_results": {"notes": ["By Löwdin's projections, V's d orbitals hold 4.03 electrons, and dxy + dx²−y² − (dxz + dyz)/2 − dz² is +0.01, with z along the axis of Vzz. These counts move charge from anions to cations, so they compare only between sites with like neighbours, and to about 0.03 electron. A positive imbalance makes Vzz more positive, but uneven p orbitals, which aren't counted, often outweigh it.", "At Zr and Co, a coarser mesh of k-points may change the gradient by up to a quarter, or by 0.04 × 10²¹ V/m² where it is small."]}, "run_times": {"this_property": ["r²SCAN single point with electric field gradients (5 atoms, 5,616 k-points): 20 s on 16 vCPUs (AMD EPYC).", "r²SCAN single point with electric field gradients (5 atoms, 2,304 k-points): 34 s on 4 vCPUs (AMD EPYC).", "r²SCAN single point (5 atoms, 1,080 k-points): 15 s on 4 vCPUs (AMD EPYC).", "Together these used 8.6 vCPU-minutes."]}}